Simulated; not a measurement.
{"formula": "SrTe2O6", "space_group": "P312", "property": "band gap under pressure", "method": {"name": "r²SCAN, from cells of slightly less and more volume with the shape and atoms relaxed, at 0 K", "program": "dft", "known_error": "In our tests of r²SCAN on nine mostly stiff crystals without moments, the gap's dE/d ln V was on average 1.0 eV from the measured one and its dE/dP 7 meV per GPa, though a soft crystal's error per GPa can be many times that."}, "notes": ["The slopes leave out spin–orbit coupling, which can change them.", "The remaining notes are on the crystal's structure and ground state.", "The gap in r²SCAN is typically 20 to 30% too narrow, by our tests."], "caution": "Some of these results are doubtful; see the notes after them.", "values": {"gap_slope_with_pressure_meV_per_GPa": 3.3, "gap_slope_with_log_volume_eV": -0.25, "least_direct_gap_slope_with_log_volume_eV": 0.4, "hydrostatic_bulk_modulus_GPa": 76.1}, "structure": {"cell": {"a": 5.53, "c": 5.237}, "sites": [["Sr", "1a", 0, 0, 0], ["Te", "1d", "1/3", "2/3", 0.5], ["Te", "1f", "2/3", "1/3", 0.5], ["O", "6l", 0.0334, 0.3884, 0.7085]], "relaxed_in": "r²SCAN", "starting_structure": "a calculated one from the Open Quantum Materials Database"}, "ground_state": {"method": "r²SCAN", "program": "dft", "energy_above_hull_meV_per_atom": 119, "band_gap_eV": 2.6, "band_gap_with_spin_orbit_eV": 2.53, "magnetic_order": "none"}, "notes_on_the_results": {"notes": ["With 2% less and more volume (steps of 0.02 in ln V), and the shape and atoms relaxed, the pressure changes by +1.60 and −1.45 GPa, which is a bulk modulus of 76.1 GPa. Each 1% of volume changes a by 0.13% and c by 0.74%.", "The r²SCAN gap changes by +4 meV when squeezed and by −6 meV when stretched, so dE/d ln V is −0.25 eV and dE/dP is 3.3 meV per GPa.", "The least direct gap changes by −8 meV when squeezed and by +7 meV when stretched, so its dE/d ln V is 0.40 eV and its dE/dP is −5.2 meV per GPa.", "Its elastic constants didn't settle whether the structure is mechanically stable, and these results are for it with its symmetry kept.", "A slope of under 1 eV in the volume is within the method's error, so even its sign is unsure.", "The remaining notes are on the crystal's structure and ground state.", "Another structure of this formula, one built by analogy with a form of BaTe₂O₆, in space group Cmcm, lies 58 meV per atom below the crystal."]}, "run_times": {"this_property": ["r²SCAN relaxation in a fixed cell, 5 runs (9 atoms, 7×7×7 k-mesh): from 6 s (1 step) to 15 s (5 steps) on 16 vCPUs (AMD EPYC), summing to 45 s.", "r²SCAN single point with band energies, 3 runs (9 atoms, 80 k-points, bands at 41 k-points): 11 to 14 s each on 4 vCPUs (AMD EPYC), summing to 36 s.", "Together these used 14 vCPU-minutes."]}}